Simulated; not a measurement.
{"property": "how strain changes a hop's barrier", "host": "β-Ga2O3", "formula": "Ga2O3", "defect": "an interstitial Cu", "symbol": "Cu_i", "method": "Plane-wave PAW DFT, in a supercell of 170 sites with one k-point away from Γ, Gaussian smearing of 0.01 eV and no symmetry, at 0 K and without vibrations, dispersion or spin–orbit coupling. The starts are the lowest form and the highest saddle of the lowest path for long-range travel that a search with elastic bands had found in r²SCAN, without strain and with an older build. r²SCAN relaxed the atoms to 0.005 eV/Å without strain, and to 0.01 at each strain of the series. The saddle, to twice those forces, came from a minimum-mode search that tested its curvature and order once but not its ends, and was mostly followed by relaxations across that mode and our own Newton steps along it. HSE06 and PBEsol each moved the atoms again, without strain. Each method has its own lattice and elastic constants, and its cutoff's middle is 570 eV in r²SCAN, 510 eV in HSE06 and 510 eV in PBEsol. Each relaxed cell was searched for lower electronic states. A strained one starts from the unstrained structure and magnetic order, so another form may come lower under strain. Dipoles come from the stress less the perfect supercell's, averaged over the defect's own symmetry. Charged formation energies have Kumagai and Oba's correction, with r²SCAN's static permittivity and its slope in the strain. Their dipoles take the band edge's own slope, in place of the program's estimated offset. A barrier is a plain difference of energies.", "known_error": "This kind missed its check against measurements. The main methods missed five measured migration volumes, all small, by 93% of their mean size on average. Only one was in a host with a gap, germanium, where r²SCAN has the right sign but over twice the size. No saddle's anisotropy was checked. A migration volume can depend on the supercell's size, mostly in oxides and Ge. In r²SCAN a larger supercell changed 13 of 77 migration volumes by over 10% and 0.5 Å³, with a median of 19% among those. Ten of them were among the 32 in oxides, and two among the five in Ge.", "definitions": "Strain and stress are positive in tension. The conventional cell's a lies along x and its b in the plane of x and y, and tensors are listed as xx, yy, zz, yz, xz and xy. The elastic dipole is minus the formation energy's slope in the strain, with the atoms' chemical potentials fixed. The relaxation volume is that energy's slope in the pressure, where 1 Å³ is 6.24 meV/GPa. It's the crystal's change of volume at a fixed number of sites. An atom's listed neighbours are only its nearest, and may leave out bonds that are over about a tenth longer. A charged defect's values depend on where its electrons go, and have the Fermi level tied to the valence band's top unless they name the conduction band. Where a strain splits either edge, dipoles and slopes take its mean. The barrier is the saddle's energy over the lowest form's, which needn't lie beside it, and leaves out the defect's formation. The migration dipole is the saddle's less the mean over the lowest form's orientations, and a positive migration volume means that pressure raises the barrier. Under biaxial strain the crystal is a film on the named plane with a free face, and under uniaxial stress a bar along the named direction with free sides, both by linear elasticity.", "notes": ["This charge needn't be the stable one at a given Fermi level.", "Without strain, one such path runs only along one line, or any equivalent one, and the search found none as low that spreads further."], "host_crystal": {"space_group": "C2/m", "a_b_c_Å": {"r²SCAN": [12.256, 3.04, 5.809], "HSE06": [12.279, 3.042, 5.808], "PBEsol": [12.279, 3.047, 5.81]}, "β_in_r²SCAN_degrees": 103.8, "volume_per_atom_Å3": {"r²SCAN": 10.51, "HSE06": 10.53, "PBEsol": 10.56}, "bulk_modulus_GPa": {"r²SCAN": 181, "HSE06": 181, "PBEsol": 168}, "elastic_constants_in_r²SCAN_GPa": {"C11": 243, "C12": 126, "C13": 138, "C15": -20, "C22": 355, "C23": 84, "C25": 13, "C33": 355, "C35": 9, "C44": 55, "C46": 19, "C55": 74, "C66": 99}, "band_gap_eV": {"r²SCAN": 3.02, "HSE06": 4.19, "PBEsol": 2.23}, "gap_under_pressure_meV_per_GPa": {"r²SCAN": 45.0, "HSE06": 46.3, "PBEsol": 45.6}}, "lowest_form": {"charge": 1, "net_spin_μB": 0, "structure_in_r²SCAN": {"point_group_within_0.1_Å": "-1", "in_words": "One Cu lies between the sites, with 2 O at 1.79 Å and 2 Ga at 2.43 Å. The host's other largest moves are O by 0.30 Å and O by 0.30 Å.", "nearest_atoms_Å": ["Cu 0.00 0.00 0.00", "O -1.50 -0.80 0.57", "O 1.50 0.80 -0.57", "Ga -1.86 -0.80 -1.34", "Ga 1.86 0.80 1.34"]}, "Bader_charges_and_volumes_in_r²SCAN": "Cu +0.61 e and 11.2 Å³; the perfect host's Ga +1.99 e and 7.7 Å³; the perfect host's O -1.33 e and 12.4 Å³", "elastic_dipole_eV": {"r²SCAN": [15.2, 10.5, 11.4, 1.3, 0.8, 1.9], "HSE06": [15.4, 10.4, 10.5, 1.3, 1.2, 2.0], "PBEsol": [13.8, 9.8, 10.9, 1.2, 0.9, 1.7]}, "relaxation_volume_Å3": {"r²SCAN": 11.4, "HSE06": 11.2, "PBEsol": 11.4}, "relaxation_volume_with_the_Fermi_level_at_the_conduction_band_Å3": {"r²SCAN": 18.6, "HSE06": 18.6, "PBEsol": 18.7}}, "saddle": {"charge": 1, "net_spin_μB": 0, "structure_in_r²SCAN": {"point_group_within_0.1_Å": "m", "in_words": "One Cu lies between the sites, with 1 O at 1.84 Å, 2 O at 1.99 Å and 4 Ga at 2.41 to 2.57 Å. The host's other largest moves are O by 0.33 Å.", "nearest_atoms_Å": ["Cu 0.00 0.00 0.00", "O 1.71 0.00 -0.67", "O -1.19 -1.50 0.54", "O -1.19 1.50 0.54", "Ga 2.05 0.00 1.26", "Ga -1.58 0.00 1.90", "Ga -1.58 -1.55 -1.30", "Ga -1.58 1.54 -1.30"]}, "Bader_charges_and_volumes_in_r²SCAN": "Cu +0.61 e and 11.0 Å³", "elastic_dipole_eV": {"r²SCAN": [15.2, 9.5, 10.9, 0.0, 0.4, 0.0], "HSE06": [15.3, 9.6, 9.8, 0.0, 0.9, 0.0], "PBEsol": [13.9, 8.8, 10.6, 0.0, 0.5, 0.0]}, "relaxation_volume_Å3": {"r²SCAN": 11.0, "HSE06": 10.8, "PBEsol": 11.1}, "relaxation_volume_with_the_Fermi_level_at_the_conduction_band_Å3": {"r²SCAN": 18.2, "HSE06": 18.2, "PBEsol": 18.4}}, "hop": {"largest_moves_between_its_ends": "Cu by (0.0, -1.5, 0.0) Å", "barrier_eV": {"r²SCAN": 0.2, "HSE06": 0.16, "PBEsol": 0.21}, "migration_dipole_eV": {"r²SCAN": [0.0, -1.0, -0.4, 0.0, -0.4, 0.0], "HSE06": [-0.1, -0.8, -0.7, 0.0, -0.3, 0.0], "PBEsol": [0.0, -0.9, -0.3, 0.0, -0.3, 0.0]}, "migration_volume_Å3": {"r²SCAN": -0.4, "HSE06": -0.4, "PBEsol": -0.3}, "slopes_of_the_barrier": {"meV_per_%_of_biaxial_strain": {"(0 0 1)": {"r²SCAN": 8, "HSE06": 6, "PBEsol": 8}}, "meV_per_%_of_strain_under_uniaxial_stress": {"[1 0 0]": {"r²SCAN": -3, "HSE06": -3, "PBEsol": -3}}}, "classical_rates_with_an_assumed_prefactor_of_1e13_per_s": {"at_400_°C": "A method's barrier is under 3 kT, so such a rate doesn't apply.", "at_1000_°C": "A method's barrier is under 3 kT, so such a rate doesn't apply."}}, "agreement_of_the_methods": "Each of the defect's volumes and slopes has 3 methods. Of the 5 that aren't close to zero, they agree on every sign, and their range is a median 1% of the largest size.", "series_in_r²SCAN": {"hydrostatic_pressure": {"volume_change_%": [-1.5, 0.0, 1.5], "pressure_GPa": [2.8, 0.0, -2.63], "lowest_form": {"mean_distance_from_Cu_to_its_2_nearest_O_Å": [1.789, 1.794, 1.798]}, "saddle": {"mean_distance_from_Cu_to_its_3_nearest_O_Å": [1.933, 1.939, 1.946]}, "barrier_eV": [0.197, 0.203, 0.21]}, "biaxial_strain_on_(0 0 1)": {"strain_%": [-2.0, -1.0, 0.0, 1.0, 2.0], "stress_GPa": [-6.97, -3.54, 0.0, 3.55, 7.05], "volume_change_per_unit_strain": 1.37, "lowest_form": {"mean_distance_from_Cu_to_its_2_nearest_O_Å": [1.78, 1.787, 1.794, 1.8, 1.807]}, "saddle": {"mean_distance_from_Cu_to_its_3_nearest_O_Å": [1.916, 1.928, 1.939, 1.951, 1.963]}, "barrier_eV": [0.188, 0.195, 0.203, 0.212, 0.22]}, "uniaxial_stress_along_[1 0 0]": {"strain_%": [-1.0, 0.0, 1.0], "stress_GPa": [-1.54, 0.0, 1.56], "volume_change_per_unit_strain": 0.38, "lowest_form": {"mean_distance_from_Cu_to_its_2_nearest_O_Å": [1.791, 1.794, 1.797]}, "saddle": {"mean_distance_from_Cu_to_its_3_nearest_O_Å": [1.937, 1.939, 1.942]}, "barrier_eV": [0.205, 0.203, 0.2]}}, "run_times": ["r²SCAN relaxation and search for lower states of the perfect supercell, in the DFT code (170 atoms): 139 s on 8 vCPUs (AMD EPYC).", "r²SCAN relaxation and search for lower states, in the DFT code (171 atoms): 229 s on 8 vCPUs (AMD EPYC).", "r²SCAN relaxations and searches for lower states under strain of the perfect supercell, in the DFT code, 3 runs (170 atoms): 254 to 506 s each on 8 vCPUs (AMD EPYC).", "r²SCAN relaxations and searches for lower states under strain, in the DFT code (171 atoms): 1,345 s on 8 vCPUs (AMD EPYC).", "r²SCAN saddle search and search for lower states, in the DFT code (171 atoms): 658 s on 8 vCPUs (AMD EPYC).", "r²SCAN saddle searches and searches for lower states under strain, in the DFT code (171 atoms): 1,390 s on 8 vCPUs (AMD EPYC).", "HSE06 relaxation and search for lower states of the perfect supercell, in the DFT code (170 atoms): 29 s on one H200.", "HSE06 relaxation and search for lower states, in the DFT code (171 atoms): 34 s on one H200.", "HSE06 saddle search and search for lower states, in the DFT code (171 atoms): 36 s on one H200.", "PBEsol relaxation and search for lower states of the perfect supercell, in the DFT code (170 atoms): 99 s on 8 vCPUs (AMD EPYC).", "PBEsol relaxation and search for lower states, in the DFT code (171 atoms): 103 s on 8 vCPUs (AMD EPYC).", "PBEsol saddle search and search for lower states, in the DFT code (171 atoms): 99 s on 8 vCPUs (AMD EPYC)."]}